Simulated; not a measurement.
{"kind": "the pinning of a ferroelectric domain wall by a point defect", "material": "HfO₂", "phase": "the polar orthorhombic phase (Pca2₁), with its long axis a, its polar and spacer layers of oxygen stacked along b, and its polar axis c. Its non-polar parent is taken as the cubic fluorite", "condition": "a bulk crystal strained across its polar axis, by +1% in both directions, with c relaxed, as in a film", "wall": "180° wall on (010), with the tetragonal pattern reversed and the polar layers in register, which is locally Pbca", "domains": "B is A under the operation (a,b,−c) about a cation's site of the cubic fluorite. The tetragonal pattern is the oxygen columns' alternating shift along a.", "route": "As the wall moves, the threefold oxygens pass through the cations' plane, into the next tetrahedron along c. A layer that is half switched shears towards the monoclinic phase, and isn't counted as a form of this wall.", "defect": "N in place of O, with a charge of −1", "site": "at (0.25, 0.75, 0.25) of the non-polar parent's cell. The oxygen's site has 3 cation neighbours in A and 3 in B", "method": "Plane-wave PAW DFT at 0 K, with no applied field and no zero-point energy, in our DFT code, whose builds are named with the runs below. The main method is r²SCAN+rVV10, on whose forces the structures were relaxed. The periodic cell has 168 sites and two walls, and is 35 Å long. Its vectors are held at the clean cell's, midway through a step. The defect repeats every 7.3 Å along the wall, one to 53 Å², and every energy is for that area. A uniform background balances its charge, with no correction. Its images make a charged sheet, whose field can attract a wall that is more polarisable than a domain. One wall was put at 4 places, 5.1 Å apart. At each, the defect began on its own site, wherever the switching had carried that, and its diffusion wasn't searched. Deep in a domain the defect lies 12.7 Å or more from either wall. Each time DFT relaxed it, the learned potential PET-MAD then relaxed 11 shaken copies, and DFT tried the lowest other forms that it found, and those from the wall's other places, if any. PET-MAD also relaxed up to 12 starts each time with one nearby oxygen moved by about 1 Å. DFT tried up to three low forms from those, and any like forms from the other places, short of a hop, which lowered none of the structures. Switching carries the defect along, and a wall that leaves it behind wasn't calculated. A wall's stated distance leaves out any slide or lean of under a fifth of a step. At its lowest place, the host's moves and any empty site count from a clean cell whose wall lies only about there, which can shift them by 0.1 Å or more. A climbing elastic band joins each place to the next. It began on the clean wall's path, and on another too where PET-MAD found a lower one from other orders of the moving rows. The values in r²SCAN, PBEsol, LDA and HSE06 are single points on the main method's structures, stretched to each one's own lattice, which tend to agree better than separate relaxations would. Our DFT code's energies are on a shifted 2×2×1 k-mesh, at a cutoff of 540 eV (510 in HSE06). Its search for lower electronic states was on for each of those points, which were closed shells, without spin.", "numerical_checks": "For 55 cases in AlN, GaN and ZnO, a cell of 1.5 or 2 times the area, with longer columns, changed 54 bindings by 0.012 eV on average (7% of their mean size, and 0.15 eV at most, though some under 0.04 eV rose by half or more), and one by 0.22 eV, or 46% (GaN's N vacancy with a charge of +3, which took another form in the wider cell). But the barrier through the defect, less the clean wall's, fell in 46 of the 47 that have one, on average by about 100% of its mean size, and in nine enough to change its sign. For three defects in PbTiO₃, at 2.25 times the area, those two changes were 27% and 87%. For six at HfO₂'s Pbca wall, at twice the area, they were 7% and 104%, and for a charged vacancy the second changed sign. At another of HfO₂'s (010) walls three bindings fell by 8 to 38%, most for a charged vacancy that had held the wall partway through a step. So barriers, and such bindings, hold only for the cell that is named. Other walls of fluorites, and the niobates, hadn't been compared so. In 16 cases VASP's bindings on the same structures differed by 4% on average. Three times as many shaken copies changed none of 15 defects in AlN, HfO₂ and PbTiO₃ by over 1 meV, but shakes can miss a lower form altogether. Only fluorites can have had such starts, and the method says if they did. ", "series": ["The 180° wall on (010), with the tetragonal pattern reversed and the polar layers in register, which is locally Pbca, moving so that the threefold oxygens pass through the cations' plane, into the next tetrahedron along c, in HfO₂, a bulk crystal strained across its polar axis, by +1% in both directions, with c relaxed, as in a film, with a defect at (0.25, 0.75, 0.25) of the non-polar parent's cell, in a supercell of 168 sites, changing the defect", "The 180° wall on (010), with the tetragonal pattern reversed and the polar layers in register, which is locally Pbca, moving so that the threefold oxygens pass through the cations' plane, into the next tetrahedron along c, in HfO₂, with N in place of O, with a charge of −1, at (0.25, 0.75, 0.25) of the non-polar parent's cell, changing the biaxial strain"], "lab_check": "No measured wall energy, barrier or binding energy was found for HfO₂ or ZrO₂, so these values are unchecked. Of the first twelve 180° walls calculated in Hf₀.₅Zr₀.₅O₂, the main method's lowest is the one that is locally Pbca, which is the one that has been imaged (PMC8814215). That is a weak test, since earlier calculations agree. A preprint's line scans find more La at two of HfO₂'s walls than in the domains (arXiv:2603.15041), and our mark, set beforehand, was that La paired with a vacancy binds by over 0.05 eV at more than half of the walls. It does so at four of the six that were calculated, one of them by only 0.07 eV, and the other two give no binding, since the vacancy hops. That too is weak, as it tests only a sign, and our rule for telling a hop was settled after those runs.", "frame": "The wall lies in the xy plane, with the domain A above it and B below, and a step moves it upwards, so that B grows. From the non-polar parent, A's cations are shifted against its anions towards +x, and B's towards −x, and at a 90° wall both towards +z as well. A row is a line of atoms along x.", "meanings": "The binding energy is how far the lowest of the wall's places lies below the defect deep in the domain that it prefers. It's about zero or negative for a defect that repels the wall. It's counted from the named site, and another may be far lower even in a domain. The highest climb is the largest rise from any place to a later one as the wall passes, where steps beyond those calculated are taken to have the clean barrier.", "binding_energy_eV": {"r²SCAN+rVV10": 0.062, "r²SCAN": 0.071, "PBEsol": 0.061, "LDA": 0.052, "HSE06": 0.076}, "energy_deep_in_B_less_that_deep_in_A_eV": {"r²SCAN+rVV10": 0.0, "r²SCAN": 0.0, "PBEsol": 0.0, "LDA": 0.001, "HSE06": -0.001}, "clean_wall's_barrier_eV": {"r²SCAN+rVV10": 0.86, "r²SCAN": 0.898, "PBEsol": 0.836, "LDA": 0.855, "HSE06": 0.973}, "barrier_of_the_step_through_the_defect_upwards_and_downwards_eV": {"r²SCAN+rVV10": [0.845, 0.9], "r²SCAN": [0.89, 0.955], "PBEsol": [0.826, 0.88], "LDA": [0.838, 0.884], "HSE06": [0.964, 1.033]}, "highest_climb_to_pass_the_defect_upwards_and_downwards_eV": {"r²SCAN+rVV10": [0.922, 0.955], "r²SCAN": [0.969, 1.007], "PBEsol": [0.897, 0.932], "LDA": [0.908, 0.94], "HSE06": [1.049, 1.091]}, "agreement": "The methods agree on the sign of the defect's binding energy to the wall, and span 32% of the largest value. The methods agree on the sign of the barrier of the step through the defect, as the mean of its two directions, less the clean wall's, and span 80% of the largest value. The methods agree on the sign of the highest climb to pass the defect, in the harder direction, less the clean wall's barrier, and span 29% of the largest value.", "as_the_wall_passes": {"states": ["defect deep in A", "wall 7.6 Å below the defect", "top of band 1", "wall 2.5 Å below the defect", "top of band 2", "wall 2.5 Å above the defect", "top of band 3", "wall 7.6 Å above the defect", "defect deep in B"], "energies_eV": {"r²SCAN+rVV10": [0.0, 0.0, 0.893, -0.007, 0.838, -0.062, 0.837, -0.007, 0.0], "r²SCAN": [0.0, 0.001, 0.935, -0.007, 0.883, -0.072, 0.872, -0.009, 0.0], "PBEsol": [0.0, 0.0, 0.871, -0.007, 0.82, -0.061, 0.815, -0.007, 0.0], "LDA": [0.0, 0.0, 0.888, -0.006, 0.832, -0.052, 0.838, -0.005, 0.001], "HSE06": [0.0, 0.001, 1.014, -0.008, 0.956, -0.077, 0.945, -0.01, -0.001]}}, "in_r²SCAN+rVV10": {"clean_wall_energy_mJ_per_m2": -17, "single_domain": {"lattice_Å": {"a": 5.284, "b": 5.068, "c": 5.013}, "tensile_stress_GPa": {"a": 4.7, "b": 4.8, "c": 0.0}, "change_of_polarisation_as_the_wall_passes_by_Berry_phases_µC_per_cm2": 138.1}, "deep_in_A": {"N in place of O": {"distances_to_the_nearest_counter_ions_Å": [2.0, 2.07, 2.07, 3.25], "Bader_charge": -1.71}, "furthest_move_of_a_host_atom": "O, by 0.09 Å"}, "deep_in_B": {"N in place of O": {"distances_to_the_nearest_counter_ions_Å": [2.0, 2.07, 2.07, 3.25], "Bader_charge": -1.71}, "furthest_move_of_a_host_atom": "O, by 0.09 Å"}, "at_the_lowest_of_the_wall's_places": {"N in place of O": {"distances_to_the_nearest_counter_ions_Å": [2.01, 2.06, 2.09, 3.3], "Bader_charge": -1.71}, "furthest_move_of_a_host_atom": "O, by 0.08 Å"}}, "from_the_last_filled_level_to_the_first_empty_one_on_the_k-mesh_deep_in_A_deep_in_B_and_at_the_lowest_place_eV": {"about": "The charged sheet bends the bands across this cell, which can narrow these by 1 eV or more, and in a squat cell its images can widen them. So they're neither the crystal's gap nor a lone defect's level.", "r²SCAN+rVV10": [3.55, 3.55, 3.6], "HSE06": [4.42, 4.41, 4.46], "with_the_walls_and_no_defect": {"r²SCAN+rVV10": 5.08, "HSE06": 6.22}}, "structure_in_r²SCAN+rVV10": {"about": "The atoms within 3.9 Å of the defect at the lowest of the wall's places, in Å from it.", "atoms": ["N 0.000 0.000 0.000", "Hf 0.666 0.843 -1.694", "Hf 0.634 -1.727 0.924", "Hf -1.827 0.471 0.910", "O -0.626 -0.707 2.420", "O 0.009 -2.661 -0.807", "O 0.012 2.682 -0.809", "O 2.548 -1.304 0.000", "O -2.557 -1.292 -0.035", "O -0.640 2.079 1.926", "O -0.597 -0.744 -2.788", "O -2.520 1.371 -0.795", "O 2.547 1.361 -0.811", "O 1.893 -0.583 2.363", "Hf -1.819 -2.125 -1.748", "O 1.860 1.949 1.905", "Hf 3.127 0.504 0.945", "O 1.915 -0.554 -2.742", "Hf 0.591 0.859 3.265", "Hf 0.623 3.515 0.953", "O -0.581 1.913 -3.143", "O -0.649 -3.221 1.895"]}, "run_times": ["r²SCAN+rVV10 relaxation of the unit cell in our DFT code, with starts or steps proposed by the learned potential PET-MAD, and its Berry phases, 2 runs (12 atoms): 72 to 73 s each on 8 vCPUs (AMD EPYC).", "r²SCAN+rVV10 relaxations and elastic bands of a clean wall in our DFT code, with starts or steps proposed by the learned potential PET-MAD and a rough term for long-range fields (84 atoms): 1,926 s on 16 vCPUs (AMD EPYC).", "r²SCAN+rVV10 single points in our DFT code, with a search for lower electronic states, 3 runs (84 to 168 atoms): 652 to 3,175 s each on 16 vCPUs (AMD EPYC, Intel Xeon).", "r²SCAN+rVV10 relaxations and elastic bands of the clean wall in the defect's cell, in our DFT code, with starts or steps proposed by the learned potential PET-MAD (168 atoms): 4,374 s on 16 vCPUs (Intel Xeon).", "r²SCAN+rVV10 relaxations of the defect with the wall at one place, in our DFT code, with starts or steps proposed by the learned potential PET-MAD, 6 runs (168 atoms): 244 to 450 s each on 16 vCPUs (AMD EPYC, Intel Xeon).", "r²SCAN+rVV10 relaxations in our DFT code, where the defect's forms at the wall's places differed, from each other's: 6 s on 16 vCPUs (AMD EPYC).", "a search by the learned potential PET-MAD for forms of the defect with one anion moved far, and r²SCAN+rVV10 relaxations in our DFT code of any low ones, 6 runs: 93 to 353 s each on 16 vCPUs (AMD EPYC, Intel Xeon).", "r²SCAN+rVV10 elastic bands of one step of the wall, in our DFT code, with starts or steps proposed by the learned potential PET-MAD, 3 runs (168 atoms): 1,340 to 3,568 s each on 16 vCPUs (Intel Xeon).", "r²SCAN relaxation of the unit cell in our DFT code, with starts or steps proposed by the learned potential PET-MAD, and its Berry phases, 2 runs (12 atoms): 61 to 86 s each on 8 vCPUs (AMD EPYC).", "r²SCAN single points in our DFT code, with a search for lower electronic states, 2 runs (168 atoms): 1,174 to 1,607 s each on 16 vCPUs (Intel Xeon).", "PBEsol relaxation of the unit cell in our DFT code, with starts or steps proposed by the learned potential PET-MAD, and its Berry phases, 2 runs (12 atoms): 63 to 69 s each on 8 vCPUs (AMD EPYC).", "PBEsol single points in our DFT code, with a search for lower electronic states, 2 runs (168 atoms): 257 to 394 s each on 16 vCPUs (Intel Xeon).", "LDA relaxation of the unit cell in our DFT code, with starts or steps proposed by the learned potential PET-MAD, and its Berry phases, 2 runs (12 atoms): 55 to 124 s each on 8 vCPUs (AMD EPYC).", "LDA single points in our DFT code, with a search for lower electronic states, 2 runs (168 atoms): 244 to 708 s each on 16 vCPUs (AMD EPYC, AMD EPYC 9755).", "HSE06 relaxation of the unit cell in our DFT code, with starts or steps proposed by the learned potential PET-MAD, 2 runs (12 atoms): 63 to 126 s each on 8 vCPUs (AMD EPYC).", "HSE06 single points in our DFT code, with a search for lower electronic states, 2 runs (168 atoms): 9,903 to 21,125 s each on 16 vCPUs (Intel Xeon)."]}